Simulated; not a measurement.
{"formula": "CuMgCr4Se8", "space_group": "F-43m", "property": "magnetocrystalline anisotropy and orbital moments", "method": {"name": "r²SCAN with spin–orbit coupling, by second variation with a local stand-in for r²SCAN's exchange–correlation kernel in the spins' response", "program": "dft", "known_error": "We haven't tested its orbital moments against measurements."}, "notes": ["Orbital moments are means over a site's atoms, within atomic spheres, in second variation, and positive where parallel to the atom's spin.", "The finest k-mesh has 125 points, with 163 empty bands and a smearing of 0.1 eV.", "An element's sites are numbered as they come in the structure.", "The remaining notes are on the crystal's structure and ground state.", "Without a U, r²SCAN can turn an insulating sulfide or selenide with moments into a metal, as r²SCAN did GaV₄S₈ in our tests, though most such metals had no gap in HSE06 either.", "r²SCAN can give a metal moments that are too large, or that the real one lacks, and can choose the wrong order."], "structure": {"cell": {"a": 10.555}, "sites": [["Cu", "4a", 0, 0, 0], ["Mg", "4c", 0.25, 0.25, 0.25], ["Cr", "16e", 0.6263, 0.6263, 0.6263], ["Se", "16e", 0.3872, 0.3872, 0.3872], ["Se", "16e", 0.8674, 0.8674, 0.8674]], "relaxed_in": "r²SCAN", "starting_structure": "a calculated one, made by putting other elements into a structure from the Materials Project or the Crystallography Open Database and relaxing it with the learned potential PET-OMat"}, "values": {"anisotropy_constant_MJ_per_m3": null, "spin_magnetisation_T": 0.44, "orbital_moments_μB": {"spins along a": {"Cu": 0.007, "Cr": -0.008, "Se1": 0.009, "Se2": 0.009}}}, "ground_state": {"method": "r²SCAN", "program": "dft", "energy_above_hull_meV_per_atom": 16, "magnetic_order": "ferromagnetic"}, "notes_on_the_results": {"notes": ["Spin–orbit coupling is added to the collinear state by second variation. In r²SCAN the spin moments within atomic spheres are Cu −0.16, Cr 2.91, Se1 −0.13, Se2 −0.15 μB.", "The crystal and its order are cubic, so to second order in the coupling no direction is favoured. The fourth-order constant that is left isn't calculated. In a metal it is usually some hundredths of a MJ/m³, but can be much more where an atom has a large orbital moment.", "The remaining notes are on the crystal's structure and ground state.", "The ground state's Fermi level lies about 0.3 eV below a gap of about 0.8 eV, with 1 hole between them for every 14 atoms."]}, "run_times": {"this_property": ["r²SCAN single point with force-theorem magnetic anisotropy (14 atoms, 5×5×5 k-mesh, spin-polarised): 2.4 min on 4 vCPUs (AMD EPYC)."]}}